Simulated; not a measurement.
{"material": "amorphous Hf₇₁Si₂₉ oxynitride with 43% N", "family": "amorphous high-κ oxides", "design": {"base": "Hf", "second": "Si", "second_percent": 29, "third": null, "third_percent": 0, "fourth": null, "fourth_percent": 0, "nitrogen": 43}, "nominal_atomic_percent": {"Hf": 26.83, "N": 26.75, "O": 35.46, "Si": 10.96}, "method": "The learned potential PET-MAD-S 1.6 cooled 6 melts of about 100 atoms (starting temperature 4200 to 4500 K) at 92 to 99 K/ps, with its pressure corrected to DFT's, to 45% of their starting temperature, and then to 300 K in a few ps. r²SCAN+rVV10 then relaxed each glass's atoms and volume at 0 K. Springs kept the hot anions from pairing. So fast a quench leaves more disorder than a real glass has, and the composition may really crystallise or unmix. VASP then calculated the cells in r²SCAN+rVV10 at one k-point, without spin. A cell counts as relaxed if no force is over 0.15 eV/Å. A learned potential proposes how the ions follow a strain or a field, and directions in which it slides are pinned. That can leave one cell's modulus a fifth too high. The moduli are Voigt's averages, an upper bound. Neighbours are counted within 1.32 times the cation's usual distance to its three nearest anions, and their means are over the cations. The mean bond length averages each kind of bond's median. The formation energy is from the elements' crystals and molecules, whose runs had their own cutoff and k-meshes, with no correction. The electrons' responses are plain r²SCAN's. The spectrum is of independent electrons on a finer mesh, with the empty bands raised by HSE06's shift. Tauc's line is fitted where α is 30,000 to 200,000 per cm, and no gap is given where it ends well below the cells' lowest transitions. The index is at 633 nm, from ε∞ in a finite field, with that spectrum's dispersion.", "check_against_measurements": {"summary": "Against measurements on dense films and bulk glasses of oxides and oxynitrides, this method's mean error, and its root-mean-square error in a change, were: density 1% low and 5% (45 cases); Young's modulus 18% low and 21% (29 cases); index 1% high and 3% (34 cases); dielectric constant κ 3% low and 37% (76 cases); Tauc gap 13% low and 23% (31 cases, and 1 with no value). Over amorphous materials of all sorts, they were 1% high and 2% for 50 bond lengths, and 1% high and 13% for 53 coordination numbers. No formation energy or thermal conductivity was compared.", "properties": {"density": {"bar": "met", "least_change_taken_as_resolved": "12%"}, "Young's modulus": {"bar": "missed, with an error in a change of 21% (23% among films), against a bar of 11% and 64% for predicting no change", "least_change_taken_as_resolved": "26%"}, "refractive index": {"bar": "missed, with an error in a change of 4.1% among films, against a bar of 3.5% and 19% for predicting no change", "least_change_taken_as_resolved": "7%"}, "dielectric constant κ": {"bar": "missed, with an error in a change of 37% (45% among films), against a bar of 15% and 90% for predicting no change", "least_change_taken_as_resolved": "57%"}, "Tauc gap": {"bar": "missed, with an error in a change of 23%, against a bar of 9% and 39% for predicting no change", "least_change_taken_as_resolved": "26%"}, "mean bond length": {"bar": "missed, with an error in a change of 2.7% among films, against a bar of 2% and 22% for predicting no change", "least_change_taken_as_resolved": "4%"}, "mean coordination number": {"bar": "missed, with an error in a change of 13% (15% among films), against a bar of 10% and 69% for predicting no change", "least_change_taken_as_resolved": "17%"}}}, "density_g_per_cm3": {"mean": 8.034, "standard_error": 0.056, "cells": 6}, "youngs_modulus_gpa": {"mean": 158.937, "standard_error": 5.213, "cells": 6}, "refractive_index": {"mean": 2.23, "standard_error": 0.008, "cells": 4}, "static_dielectric_constant": {"mean": 17.458, "standard_error": 0.334, "cells": 4}, "tauc_gap_ev": {"mean": 3.839, "standard_error": 0.099, "cells": 4}, "mean_coordination": {"mean": 5.398, "standard_error": 0.057, "cells": 6}, "mean_bond_length_angstrom": {"mean": 2.041, "standard_error": 0.003, "cells": 6}, "formation_energy_ev_per_atom": {"mean": -2.605, "standard_error": 0.006, "cells": 6}, "reuss_lower_bound_on_youngs_modulus_gpa": 147.454, "neighbours": {"Hf": {"N": {"number": 2.744, "median_distance_angstrom": 2.161}, "O": {"number": 3.219, "median_distance_angstrom": 2.118}}, "N": {"Hf": {"number": 2.744, "median_distance_angstrom": 2.161}, "Si": {"number": 0.944, "median_distance_angstrom": 1.72}}, "O": {"Hf": {"number": 2.429, "median_distance_angstrom": 2.118}, "Si": {"number": 0.542, "median_distance_angstrom": 1.66}}, "Si": {"N": {"number": 2.288, "median_distance_angstrom": 1.72}, "O": {"number": 1.742, "median_distance_angstrom": 1.66}}}, "spectrum": {"note": "Near and below the gap it includes the defect states that so fast a quench leaves.", "photon_energy_ev": [2.8, 3.3, 3.8, 4.3, 4.8, 5.3, 5.8, 6.3, 6.8], "epsilon_2": [0.0, 0.0, 0.017, 0.338, 1.098, 2.28, 3.359, 4.084, 4.643]}, "notes_on_the_results": {"remarks": ["HSE06's highest filled and lowest empty levels at Γ, which may be a defect's, lie 4.09, 4.03, 4.15, 3.55 eV apart in the cells. It puts the six levels on each side of the gap 0.88 eV further apart, on average, than r²SCAN does.", "Tauc's line is fitted to the cells' mean r²SCAN spectrum of independent electrons, raised by that much, where α is 30,000 to 200,000 cm⁻¹. α first reaches 10,000 cm⁻¹ at 4.10 eV and 100,000 cm⁻¹ at 4.80 eV.", "The cells' own indices are 2.235, 2.236, 2.208, 2.242, and those cells' mean density is 8.061 g/cm³."]}, "run_times": ["melt and quench on the learned potential PET-MAD-S 1.6 (with VASP's single points, to correct its pressure), 6 runs (98 to 103 atoms): 4,987 to 12,301 s each on 4 vCPUs (AMD EPYC).", "r²SCAN+rVV10 relaxation in VASP, 6 runs (98 to 103 atoms): 270 to 1,032 s each on 16 vCPUs (AMD EPYC, Intel Xeon).", "r²SCAN response to a field in VASP, 4 runs (98 to 103 atoms): 742 to 1,768 s each on 16 vCPUs (AMD EPYC, Intel Xeon).", "r²SCAN+rVV10 force constants in VASP, 4 runs (98 to 103 atoms): 630 to 829 s each on 16 vCPUs (AMD EPYC).", "r²SCAN+rVV10 elastic constants in VASP, 6 runs (98 to 103 atoms): 851 to 1,272 s each on 16 vCPUs (AMD EPYC, Intel Xeon).", "HSE06 levels in VASP, 4 runs (98 to 103 atoms): 139 to 228 s each on 16 vCPUs (AMD EPYC, Intel Xeon).", "r²SCAN optical spectrum in VASP, 4 runs (98 to 103 atoms): 401 to 884 s each on 16 vCPUs (AMD EPYC, Intel Xeon)."]}